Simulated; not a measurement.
{"formula": "Mg2ZrZn6", "space_group": "P6/mmm", "property": "optical response and colour of a metal", "method": {"name": "r²SCAN", "program": "dft", "known_error": "In our tests on 21 metals, its reflectance near 633 nm missed the measured one by 4 percentage points in the median, but by 19 to 28 in copper, TiN and AuAl₂, and in an earlier test by 38 in VN."}, "notes": ["The spectrum is that of independent particles, without local fields or spin–orbit coupling. The free electrons' damping isn't calculated, but taken as 0.1 eV. The transitions between bands are smeared by 0.1 eV, and their lifetimes, which would smooth peaks and dips, are left out.", "A reflectance is a flat surface's at normal incidence, and the colour is that of its mirror reflection in daylight. They and ε are means over polarisations. The film is free-standing and has that mean ε, and the sunlight is AM1.5G. The sphere is far smaller than the wavelength, and a value for a range is a mean over photon energy. The dip is the lowest clear local minimum from 390 to 750 nm, and its place is only rough.", "The lowest plasmon is taken as the first energy at which ε₁ rises through zero with an ε₂ under 2, or under 5 if that zero is sharp. The strongest peak of energy loss can lie far higher. Over 8 eV ε₁ often grazes zero, so the plasmon can be many eV wide, and another zero could have counted. Its energy hasn't been tested against measurement."], "structure": {"cell": {"a": 7.616, "c": 2.98}, "sites": [["Mg", "2c", "1/3", "2/3", 0], ["Zr", "1a", 0, 0, 0], ["Zn", "6k", 0.3343, 0, 0.5]], "relaxed_in": "r²SCAN", "starting_structure": "a calculated one from the Alexandria database"}, "values": {"unscreened_plasma_energy_of_free_electrons_eV": 5.83, "least_unscreened_plasma_energy_over_polarisations_eV": 5.16, "polarisation_of_plasmon_and_onset": "along c", "lowest_plasmon_eV": 13.45, "interband_onset_eV": null, "reflectance_percent": {"450 nm": 58, "550 nm": 63, "633 nm": 70, "650 nm": 70}, "permittivity_at_633_nm": {"ε1": -14, "ε2": 19}, "dip_in_reflectance": {"wavelength_nm": 460, "reflectance_percent": 57}, "interband_ε2": {"0.5 eV": 89, "0.75 eV": 54, "1 eV": 46, "1.25 eV": 35, "1.5 eV": 27, "2 eV": 18, "3 eV": 17, "5 eV": 5.2}, "plasmonic_quality_−ε1/ε2_at_633_nm": 0.73, "colour_CIELAB": {"L*": 84, "a*": 3, "b*": 5, "C*": 6}, "sunlight_absorbed_by_an_opaque_piece_percent": 29, "daylight_through_a_10_nm_film_percent": 25, "width_of_hyperbolic_range_eV": 0.0, "absorption_of_a_small_sphere_in_water_um2_per_um3": {"400 to 700 nm": 14, "700 to 1350 nm": 3.3}, "mean_interband_ε2_from_800_to_2500_nm": 46}, "ground_state": {"method": "r²SCAN", "program": "dft", "energy_above_hull_meV_per_atom": 83, "magnetic_order": "none"}, "notes_on_the_results": {"notes": ["The free electrons' plasma energy is 5.83 eV (5.2 across c and 7.0 along c). The plasmon is given for light polarised along c, where the crystal conducts best. With the transitions between bands, the lowest plasmon lies at 13.45 eV, where that polarisation's ε₁ rises through zero and ε₂, with the free electrons' part, is 0.50.", "For light polarised along c, the ε₂ of the transitions between bands is already over 1 at 0.3 eV, the lowest energy that is looked at, so no onset is given. A clear window, in which it stays under 1 just above the plasmon, is looked for only where the plasmon lies under 5 eV.", "At 633 nm, by axis, ε is −11 + 21i across c and −21 + 17i along c. Depending on the polarisation, it reflects 66% across c and 78% along c, a contrast of 12 points.", "The absorption of a small sphere of it in water has no strong, clear peak between 0.5 and 5 eV, but rises to 79 μm² per μm³ by 5 eV. The sphere's plasmon needs ε₁ near −3.5 and a small ε₂."]}, "run_times": {"this_property": ["r²SCAN single point with independent-particle optics (9 atoms, 540 k-points, 104 bands, k·p interpolation between the k-points): 69 s on 4 vCPUs (AMD EPYC)."]}}